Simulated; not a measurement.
{"formula": "Mn3WO6", "space_group": "R-3", "property": "relaxed structure and formation energy", "method": {"name": "r²SCAN+U (U = 1.7 eV on Mn and 3 eV on W)", "program": "dft", "known_error": "On oxides and halides with a U in our tests, it missed measured formation enthalpies by 0.03 eV per atom and volumes by 1% on average. Its competing phases and elements may have used any of our builds. Put on one zero, their energies agreed within 0.13 meV per atom in nine of ten, but about one magnetic run in fifty ended in another state."}, "notes": ["A learned potential took the relaxation's first steps, and DFT finished it. No distortion of lower symmetry was looked for, except any that an order of spins or orbitals brings, so the crystal may be unstable against one.", "The values with spin–orbit coupling rest on a further run, with no atom moved and the spins started along c. All the others leave it out.", "The hull is built from a list of measured and predicted phases of these elements, in the same method. Most of those were relaxed by a learned potential and then loosely by DFT, which in a few left the potential's cell as it was.", "The energies of the metals with a U, and of O₂, F₂ and Cl₂, each have a shift that is fitted to measured formation enthalpies.", "A label such as W1 counts that element's sites, in the structure's order.", "The formation energy is relative to Mn's fitted energy, W's fitted energy and O₂'s fitted energy.", "Our list of phases has no other structure of this formula, so none was compared.", "The formation energy isn't corrected for spin–orbit coupling.", "In our tests on oxides of divalent Mn or Ni, the gap in r²SCAN with a U was mostly too narrow, by up to 1.8 eV.", "r²SCAN+U can choose the wrong magnetic order, or give one to a crystal that really has none."], "caution": "Some of these results are doubtful; see the notes after them.", "values": {"formation_energy_eV_per_atom": -2.127, "energy_above_hull_meV_per_atom": 14, "band_gap_eV": 1.85, "gap_is_direct": false, "least_direct_gap_eV": 2.04, "density_g_per_cm3": 6.18, "volume_Å3_per_atom": 11.95, "magnetic_order": "ferrimagnetic", "kind_of_order_is_decided_in_this_method": false, "net_moment_μB_per_formula_unit": 5.0, "band_gap_with_spin_orbit_eV": 1.78, "dimensions_of_bonding": 3, "is_polar": false, "nearest_neighbours_Å": {"W–O": 1.92, "Mn–O": 2.08}, "neighbours": {"Mn": "6 O at 2.08 to 2.34 Å", "W1": "6 O at 1.92 Å [WO₆ octahedron]", "W2": "6 O at 1.93 Å [WO₆ octahedron, angles 87 to 93°]", "O1": "1 W at 1.92 Å and 3 Mn (1 at 2.10, 1 at 2.19 and 1 at 2.29 Å)", "O2": "1 W at 1.93 Å and 3 Mn (1 at 2.08, 1 at 2.24 and 1 at 2.34 Å)"}, "shortest_distances_of_other_pairs_Å": {"Mn–W": 3.14, "Mn–Mn": 3.24}, "lowest_mixture_of_other_formulas": [{"formula": "MnWO4", "space_group": "P2/c", "share_of_atoms": 0.6, "formation_energy_eV_per_atom": -2.255, "structure_is_from": "the Materials Project"}, {"formula": "MnO", "space_group": "Fm-3m", "share_of_atoms": 0.4, "formation_energy_eV_per_atom": -1.97, "structure_is_from": "the Materials Project"}], "energy_above_that_mixture_meV_per_atom": 14}, "measured": ["Measured at an unlisted temperature: a = 8.893 Å and c = 10.478 Å (Klüver and Müller-Buschbaum, Zeitschrift für anorganische und allgemeine Chemie, 1994; COD 2002703). The relaxed volume is 0.1% smaller. In the measured cell, the relaxed fractional coordinates put every atom within 0.03 Å of its measured place.", "Measured: volume 11.96 Å³/atom (diffraction)."], "structure": {"cell": {"a": 8.89, "c": 10.475}, "sites": [["Mn", "18f", 0.039, 0.2684, 0.2103], ["W", "3a", 0, 0, 0], ["W", "3b", 0, 0, 0.5], ["O", "18f", 0.0194, 0.1817, 0.8893], ["O", "18f", 0.0257, 0.1929, 0.3996]], "relaxed_in": "r²SCAN+U (U = 1.7 eV on Mn and 3 eV on W)", "before_relaxation": {"source": "a measured one from the Crystallography Open Database", "space_group": "R-3", "cell": {"a": 8.893, "c": 10.478}, "sites": [["Mn", "18f", 0.0392, 0.268, 0.2097], ["W", "3a", 0, 0, 0], ["W", "3b", 0, 0, 0.5], ["O", "18f", 0.0227, 0.1843, 0.8883], ["O", "18f", 0.0263, 0.1917, 0.4017]]}}, "notes_on_the_results": {"notes": ["Through its 6 O, Mn shares edges with 4 Mn and 2 W, and corners with 4 Mn (Mn–O–Mn 117 to 120°) and 2 W. Through its 6 O, each W shares edges with 6 Mn, and corners with 6 Mn.", "The relaxed crystal is itself among the listed phases, one from the Materials Project, and the Materials Project or the COD lists a sample in its space group.", "The magnetic order is undecided, since the lowest states are too close to rank with confidence.", "The gap depends on the order: in r²SCAN+U and on the same k-points, another state, with opposed spins and no net moment, has a gap that is 0.32 eV wider.", "Occupations of the d shells' natural orbitals, out of 1 for each spin, with U = 1.7 eV on Mn and 3 eV on W: Mn, majority 1.00 × 2, 0.99 × 2, 0.98 and minority 0.09, 0.08, 0.04, 0.03 × 2; W1, majority 0.40 × 2, 0.37, 0.34, 0.33 and minority 0.40, 0.39, 0.34, 0.32, 0.31; W2, majority 0.40 × 2, 0.36, 0.35, 0.32 and minority 0.40, 0.39, 0.34, 0.32, 0.30.", "The band gap is indirect, from a point near k = (0.17, 0, 0.17) to the zone-boundary point k = (0.5, 0.5, 0). Both edges of the gap belong to the majority spin. The least direct gap within one spin lies at Γ. Here k is in the reciprocal axes of the conventional cell."]}, "run_times": {"relaxation_and_ground_state": ["r²SCAN+U single point, 5 runs (20 atoms, spin-polarised): from 14 s (54 k-points) to 22 s (6×6×6 k-mesh) on 4 vCPUs (AMD EPYC), summing to 83 s.", "r²SCAN+U single point, 14 runs (spin-polarised): from 8 s (40 atoms, 3×3×3 k-mesh, light settings) to 23 s (40 atoms, 32 k-points, light settings) on 16 vCPUs (AMD EPYC), summing to 3.3 min.", "r²SCAN+U single point (40 atoms, 108 k-points, spin-polarised): 5 s on one H100 GPU.", "r²SCAN+U relaxation (20 atoms, 54 k-points, spin-polarised, 5 steps): 18 s on 4 vCPUs (AMD EPYC 9R45).", "r²SCAN+U relaxation (20 atoms, 6×6×6 k-mesh, spin-polarised, 5 steps): 5 s on one H100 GPU.", "r²SCAN+U single point with band energies, 2 runs (20 atoms, 6×6×6 k-mesh, spin-polarised): 4 s (bands at 44 k-points) and 4 s (bands at 176 k-points) on one H100 GPU.", "r²SCAN+U single point with band energies (20 atoms, 36 k-points, bands at 19 k-points, spin-polarised): 14 s on 16 vCPUs (AMD EPYC).", "r²SCAN+U+SOC single point with band energies (20 atoms, 36 k-points, bands at 19 k-points): 88 s on 16 vCPUs (AMD EPYC).", "Together these used 87 vCPU-minutes and 18 s of an H100."]}}